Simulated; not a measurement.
{"formula": "FePdPt2O6", "space_group": "Cmmm", "property": "relaxed structure and formation energy", "method": {"name": "r²SCAN+U (U = 2.5 eV on Fe)", "program": "our DFT code", "known_error": "On oxides and halides with a U in our tests, it missed measured formation enthalpies by 0.03 eV per atom and volumes by 1% on average. Its competing phases and elements may have used any of our builds. Put on one zero, their energies agreed within 0.13 meV per atom in nine of ten, but about one magnetic run in fifty ended in another state."}, "notes": ["A learned potential took the relaxation's first steps, and DFT finished it. No distortion of lower symmetry was looked for, except any that an order of spins or orbitals brings, so the crystal may be unstable against one.", "The values with spin–orbit coupling rest on a further run, with no atom moved and the spins started along c. All the others leave it out. In our tests on six compounds, our DFT code and VASP differed by 0.01 eV per atom on average in the coupling's effect on the formation energy.", "The hull is built from a list of measured and predicted phases of these elements, in the same method. Most of those were relaxed by a learned potential and then loosely by DFT, which in a few left the potential's cell as it was.", "The energies of the metals with a U, and of O₂, F₂ and Cl₂, each have a shift that is fitted to measured formation enthalpies.", "A label such as O1 counts that element's sites, in the structure's order.", "Our list of phases has no other structure of this formula, so none was compared.", "Its gap is called direct or indirect in the zone of the magnetic cell, which is twice as large as the crystal's primitive cell and folds its bands.", "In our tests on oxides, the gap in r²SCAN with a U missed measured ones by 0.5 eV on average, and was about as often too wide as too narrow.", "r²SCAN+U can choose the wrong magnetic order, or give one to a crystal that really has none."], "caution": "Some of these results are doubtful; see the notes after them.", "structure": {"cell": {"a": 7.1, "b": 10.017, "c": 3.155}, "sites": [["Fe", "2a", 0, 0, 0], ["Pd", "2b", 0.5, 0, 0], ["Pt", "4f", 0.25, 0.25, 0.5], ["O", "4j", 0, 0.151, 0.5], ["O", "8p", 0.2113, 0.372, 0]], "relaxed_in": "r²SCAN+U (U = 2.5 eV on Fe)", "before_relaxation": {"source": "a calculated one from the Open Quantum Materials Database", "space_group": "Cmmm", "cell": {"a": 7.108, "b": 10.03, "c": 3.178}, "sites": [["Fe", "2a", 0, 0, 0], ["Pd", "2b", 0.5, 0, 0], ["Pt", "4f", 0.25, 0.25, 0.5], ["O", "4j", 0, 0.1493, 0.5], ["O", "8p", 0.2138, 0.3731, 0]]}}, "values": {"formation_energy_eV_per_atom": -0.936, "energy_above_hull_meV_per_atom": 8, "band_gap_eV": 0.93, "gap_is_direct": true, "least_direct_gap_eV": 0.93, "density_g_per_cm3": 9.6, "volume_Å3_per_atom": 11.22, "magnetic_order": "antiferromagnetic", "kind_of_order_is_decided_in_this_method": true, "net_moment_μB_per_formula_unit": 0.0, "formation_energy_with_spin_orbit_eV_per_atom": -0.951, "band_gap_with_spin_orbit_eV": 0.93, "dimensions_of_bonding": 3, "is_polar": false, "nearest_neighbours_Å": {"Pd–O": 1.97, "Pt–O": 2.01, "Fe–O": 2.19}, "neighbours": {"Fe": "8 O (4 at 2.19 and 4 at 2.42 Å) [distorted FeO₈ cube]", "Pd": "4 O at 1.97 Å [PdO₄ square, angles 81 to 99°]", "Pt": "6 O (4 at 2.01 and 2 at 2.03 Å) [PtO₆ octahedron, angles 77 to 103°]", "O1": "2 Pt at 2.03 Å and 2 Fe at 2.19 Å", "O2": "1 Pd at 1.97 Å, 2 Pt at 2.01 Å and 1 Fe at 2.42 Å"}, "shortest_distances_of_other_pairs_Å": {"Fe–Fe": 3.15, "Pd–Pd": 3.15, "Pt–Pt": 3.15, "Fe–Pt": 3.45, "Pd–Pt": 3.45, "Fe–Pd": 3.55}, "lowest_mixture_of_other_formulas": [{"formula": "PtO2", "space_group": "Pnnm", "share_of_atoms": 0.375, "formation_energy_eV_per_atom": -0.724, "structure_is_from": "the Materials Project"}, {"formula": "Fe2O3", "space_group": "R-3c", "share_of_atoms": 0.25, "formation_energy_eV_per_atom": -1.703, "structure_is_from": "the Materials Project"}, {"formula": "PdO", "space_group": "P4_2/mmc", "share_of_atoms": 0.2, "formation_energy_eV_per_atom": -0.66, "structure_is_from": "the Materials Project"}, {"formula": "Pt3O4", "space_group": "Pm-3n", "share_of_atoms": 0.175, "formation_energy_eV_per_atom": -0.66, "structure_is_from": "the Materials Project"}], "energy_above_that_mixture_meV_per_atom": 8}, "notes_on_the_results": {"notes": ["Through its 8 O, Fe shares edges with 2 Fe, 2 Pd and 8 Pt. Through its 4 O, Pd shares edges with 2 Fe, and corners with 8 Pt. Through its 6 O, Pt shares edges with 4 Fe and 2 Pt, and corners with 4 Pd and 2 Pt (Pt–O–Pt 122°).", "The formation energy is relative to Fe's fitted energy, fcc Pd (ferromagnetic in r²SCAN, unlike the real metal; the moments lower that metal by about 10 meV per Pd atom), fcc Pt and O₂'s fitted energy.", "Occupations of the d shells' natural orbitals, out of 1 for each spin, with U = 2.5 eV on Fe: Fe, majority 1.00 × 2, 0.99 × 3 and minority 0.98, 0.12, 0.06, 0.05, 0.03.", "The electrons with a U may settle in several states, and this is the lowest that a search found in this cell."]}, "run_times": {"relaxation_and_ground_state": ["The learned potential PET-OMat, first guess at the structure, which DFT may not use (10 atoms): 9 s on 4 vCPUs (AMD EPYC).", "Our DFT code, r²SCAN+U single point, 18 runs: from 9 s (10 atoms, 150 k-points, light settings) to 27 s (20 atoms, 84 k-points, spin-polarised, light settings) on 4 vCPUs (AMD EPYC), summing to 4.8 min.", "Our DFT code, r²SCAN+U single point, 5 runs (spin-polarised): from 11 s (20 atoms, 80 k-points, light settings) to 21 s (40 atoms, 48 k-points, light settings) on 16 vCPUs (AMD EPYC), summing to 75 s.", "Our DFT code, r²SCAN+U search for the lowest filling of the orbitals, 2 runs (spin-polarised, light settings): 16 s (20 atoms, 16 k-points) and 27 s (10 atoms, 45 k-points) on 4 vCPUs (AMD EPYC).", "Our DFT code, r²SCAN+U relaxation (10 atoms, 150 k-points, spin-polarised, 6 steps): 8 s on 16 vCPUs (AMD EPYC).", "Our DFT code, r²SCAN+U single point with band energies, 3 runs (20 atoms, spin-polarised): from 13 s (72 k-points, bands at 11 k-points) to 31 s (180 k-points, bands at 103 k-points) on 16 vCPUs (AMD EPYC), summing to 58 s.", "Our DFT code, r²SCAN+U+SOC single point with band energies (20 atoms, 72 k-points, bands at 11 k-points): 2.1 min on 16 vCPUs (AMD EPYC).", "Together these used 93 vCPU-minutes."]}}